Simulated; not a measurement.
{"film": "amorphous TiO₂", "guest": "Sb", "charge": "+3", "method": "Plane-wave PAW DFT in our DFT code, at Γ, in fixed periodic cells with one added atom of the guest. Many starts were proposed by a learned potential, and r²SCAN found every structure here, with a cutoff of 330 eV, coarse grids and a held total spin. Energies are single points at those structures, with a free spin and the program's search for lower electronic states, in r²SCAN, r²SCAN+rVV10 and PBEsol at 570 eV, and in HSE06 and DD-PBE0 at 510 eV. (The cutoffs are smooth, and the program's warnings quote their upper ends, 10% higher.) Another method may prefer another site, spin or path than r²SCAN's. DD-PBE0 is PBE0 with 1/ε∞ of exact exchange, here 0.18. A full shell with a wide gap was tested for a magnetic state only in r²SCAN. There is no spin–orbit coupling, and no thermal or zero-point term. A cell's highest filled and lowest empty Kohn–Sham levels are given where they lie at the guest, shifted for its images, which can put them outside the gap.", "cells": "The film is modelled by 6 periodic cells, with no surface, which were chosen from 8 for a low energy and a wide gap. First the learned potential PET-MAD-S 1.6 quenched them from the melt at a median rate of about 50 K/ps, with springs to keep hot anions from pairing. r²SCAN, in an earlier build of our DFT code, then aged each by keeping whichever of over 100 local disturbances lowered it, and r²SCAN+rVV10 relaxed it to zero stress. This record uses 3 of them.", "check_against_measurements": "This film and charge haven't been checked. In the method's main check, which it missed, singly charged ions' barriers in SiO₂ and As₂Se₃ were about a quarter too low. Six looser comparisons were from 56% too low to 31% too high, and four disputed or doubtful measurements were missed by factors of 2 to 9.", "known_errors": "Cells' barriers scatter by a median 21% of their mean. A missed chain leaves a barrier too high, and a missed site too low. Searched twice as hard from another seed, 11 barriers under 2.8 eV moved by a mean of 7% (37% at worst). Higher ones are usually too high: 11 moved by a mean of 12% (39% at worst), mostly downwards. The RPA, at r²SCAN's structures, differed from 113 full shells' barriers by a mean of 4%, and VASP's r²SCAN from 14 barriers by 1%. In cells four times as large, 9 barriers at charge +1 moved by a mean of 1.4%, and 3 other saddles weren't found again. Real films have rarer and deeper traps, and other defects, than a few small cells do.", "film_alone": {"atoms_in_a_cell": {"O": 72, "Ti": 36}, "density_g_per_cm3": 3.83, "r²SCAN_permittivity_at_Γ_as_a_median_of_three_cells": {"static": 33.0, "optical": 5.44}, "gap_at_Γ_eV": {"r²SCAN": 3.01, "r²SCAN+rVV10": 3.01, "PBEsol": 2.63, "HSE06": 4.2, "DD-PBE0": 4.3}}, "definitions": "A cell's barrier is the highest top on the lowest chain of hops found that takes the guest from its lowest site to a site at least 10 Å away, and counts from the lowest site. The search, in r²SCAN, pulled the guest from the low sites in many directions, ran elastic bands between some of them, converged the saddles that mattered, and relaxed to both sides of each. The other methods were run only at the first site and r²SCAN's one or two highest tops, so they can miss their own highest. It's that atom's own barrier, with no field and no other defect. The charge is the whole cell's, and the barrier has no correction for its images. The film's strain energy is that of its atoms as they stand, with the guest taken away, over the untouched film. Its lasting change compares the last site with the first, each emptied and relaxed. Two of the film's atoms count as bonded up to 0.33 Å over their covalent radii's sum, unless both are Si, Ge, B or P and they share two or more N, O or C neighbours. A bond is listed as broken or made only if their distance also changes by over 0.5 Å, and a metal's contacts with metals, Si or Ge aren't listed.", "this_charge's_mean_energy_over_the_stablest_at_mid-gap_eV": {"r²SCAN": 0.0, "HSE06": 0.0}, "mean_barrier_eV": {"r²SCAN": 3.75, "r²SCAN+rVV10": 3.74, "PBEsol": 3.45, "HSE06": 3.88, "DD-PBE0": 3.78}, "methods_spread_percent_of_r²SCAN's": 11, "methods_agree_on_the_cells'_order": true, "rates": {"about": "log₁₀ of the rate a second of such a move, from each method's mean barrier, with an assumed prefactor of 10¹³ a second, no field, and the film and the charge unchanged. An error of 0.2 eV is 1.5 powers of ten at 400 °C.", "100 °C": {"r²SCAN": -37.6, "r²SCAN+rVV10": -37.5, "PBEsol": -33.6, "HSE06": -39.4, "DD-PBE0": -38.1, "r²SCAN's_slowest_and_fastest_cells": [-42.5, -34.0]}, "400 °C": {"r²SCAN": -15.1, "r²SCAN+rVV10": -15.0, "PBEsol": -12.8, "HSE06": -16.0, "DD-PBE0": -15.3, "r²SCAN's_slowest_and_fastest_cells": [-17.8, -13.0]}}, "by_cell": {"cell 1": {"search": "4 paths that a learned potential proposed, 207 pulls and 14 bands met 111 sites and 20 converged saddles, in 9,008 force calls, of which the last 5,085 gained little or nothing.", "barrier_eV": {"r²SCAN": 3.48, "r²SCAN+rVV10": 3.45, "PBEsol": 3.14, "HSE06": 3.64, "DD-PBE0": 3.53}, "r²SCAN": {"lowest_site": {"film's_bonds_changed": {"broken": {"Ti–O": 4}, "made": {"Ti–O": 3}}, "neighbours_Å": "O 2.01, O 2.02, O 2.03", "guest's_Bader_charge_e": 2.08, "cell's_moment_μB": 0, "highest_filled_level": {"over_the_film's_valence_edge_eV": -0.0, "share_on_the_guest": 0.24}, "film's_strain_energy_eV": 3.51, "atoms_within_3.6_Å_of_the_guest_xyz": "O 1.73 1.02 0.11; O -0.67 1.71 0.85; O 0.32 -1.09 1.69; O -0.89 -1.02 -2.31; O -1.81 1.88 -1.50; O -3.04 0.36 0.39; O 2.52 -0.69 -1.78; Ti 0.72 3.07 0.85; O -2.16 -1.21 2.21; O 0.46 0.90 3.24; O 0.54 3.22 -1.09; Ti -2.56 2.32 0.22; Ti -0.58 -0.74 3.37; Ti -1.77 0.51 -2.98; Ti 3.06 0.83 1.50; O -0.15 1.46 -3.23; O 1.77 -3.07 0.52"}, "highest_top": {"distance_from_the_lowest_site_Å": 6.0, "film's_bonds_changed_since_then": {"broken": {"Ti–O": 5}, "made": {"Ti–O": 4}}, "neighbours_Å": "O 2.08, O 2.11, O 2.16, O 2.32, O 2.55, O 2.58", "guest's_Bader_charge_e": 2.02, "cell's_moment_μB": 0, "highest_filled_level": {"over_the_film's_valence_edge_eV": 0.21, "share_on_the_guest": 0.25}, "film's_strain_energy_eV": 5.75, "atoms_within_3.6_Å_of_the_guest_xyz": "O -1.51 -1.24 0.71; O -0.50 -1.07 -1.74; O -1.54 1.45 0.45; O 0.19 2.08 -1.00; O -0.25 0.40 2.50; O 1.22 -2.25 -0.34; O 1.87 0.34 -1.95; O 1.70 1.86 1.50; O -2.48 0.60 -1.54; Ti -2.97 0.07 0.50; Ti 0.52 2.94 0.72; Ti -0.41 -2.90 0.94; O 2.52 -0.56 1.82; Ti 1.07 -2.08 -2.27; Ti -1.88 2.37 -1.37; Ti 1.90 2.18 -1.78; Ti 1.51 0.30 3.04; O 0.92 -2.58 2.19; Ti -2.27 -1.02 -2.53"}, "hops": [{"top_eV": 1.06, "neighbours_at_the_top_Å": "O 2.04, O 2.05, O 2.11, O 2.60", "next_site_eV": 0.22, "neighbours_there_Å": "O 2.00, O 2.04, O 2.07, O 2.43", "guest_moves_Å": 3.1, "film's_largest_move_Å": 0.9, "lesser_sites_passed": 3}, {"top_eV": 1.75, "neighbours_at_the_top_Å": "O 2.08, O 2.10, O 2.18, O 2.19, O 2.34", "next_site_eV": 1.21, "neighbours_there_Å": "O 2.04, O 2.12, O 2.12, O 2.18, O 2.44, O 2.64", "guest_moves_Å": 0.5, "film's_largest_move_Å": 1.9, "lesser_sites_passed": 1}, {"top_eV": 2.91, "neighbours_at_the_top_Å": "O 2.02, O 2.07, O 2.15, O 2.16, O 2.35", "next_site_eV": 1.98, "neighbours_there_Å": "O 2.02, O 2.06, O 2.13, O 2.17, O 2.55", "guest_moves_Å": 4.0, "film's_largest_move_Å": 1.2, "lesser_sites_passed": 3}, {"top_eV": 3.48, "neighbours_at_the_top_Å": "O 2.08, O 2.11, O 2.16, O 2.32, O 2.55, O 2.58", "next_site_eV": 1.44, "neighbours_there_Å": "O 1.98, O 2.07, O 2.11, O 2.40, O 2.56, O 2.56", "guest_moves_Å": 1.3, "film's_largest_move_Å": 2.2, "lesser_sites_passed": 1}, {"top_eV": 3.14, "neighbours_at_the_top_Å": "O 1.96, O 1.98, O 2.11, O 2.61", "next_site_eV": 1.06, "neighbours_there_Å": "O 1.98, O 2.05, O 2.10, O 2.45, O 2.58", "guest_moves_Å": 2.4, "film's_largest_move_Å": 2.7, "lesser_sites_passed": 1}, {"top_eV": 2.75, "neighbours_at_the_top_Å": "O 1.99, O 2.04, O 2.09, O 2.26", "next_site_eV": 0.4, "neighbours_there_Å": "O 1.98, O 2.08, O 2.13, O 2.22", "guest_moves_Å": 3.9, "film's_largest_move_Å": 2.9, "lesser_sites_passed": 3}], "film's_bonds_changed_at_the_end": {"broken": {"Ti–O": 6}, "made": {"Ti–O": 6}}, "lasting_change_in_the_film_eV": 1.1}}, "cell 2": {"search": "5 paths that a learned potential proposed, 408 pulls and 14 bands met 195 sites and 43 converged saddles, in 17,429 force calls, of which the last 5,337 gained little or nothing.", "barrier_eV": {"r²SCAN": 3.65, "r²SCAN+rVV10": 3.62, "PBEsol": 3.43, "HSE06": 4.0, "DD-PBE0": 3.84}, "r²SCAN": {"lowest_site": {"film's_bonds_changed": {"broken": {"Ti–O": 13}, "made": {"Ti–O": 12}}, "neighbours_Å": "O 2.04, O 2.04, O 2.10, O 2.53, O 2.65", "guest's_Bader_charge_e": 2.08, "cell's_moment_μB": 0, "highest_filled_level": {"over_the_film's_valence_edge_eV": 0.2, "share_on_the_guest": 0.26}, "film's_strain_energy_eV": 3.15, "atoms_within_3.6_Å_of_the_guest_xyz": "O 1.33 0.60 -1.43; O 1.24 -1.61 0.18; O 0.88 1.18 1.49; O 0.02 2.49 -0.45; O 0.13 -1.72 -2.01; O -2.18 -1.35 -0.81; O -1.64 0.96 -1.96; O -2.82 1.57 0.02; Ti 2.08 -0.99 -2.38; Ti 1.95 2.44 -1.10; Ti 2.21 0.44 2.57; Ti -1.74 2.78 -1.16; Ti 0.15 3.22 1.37; Ti -3.35 0.15 -1.10; Ti 0.70 -3.33 -0.96; O 1.71 -1.46 2.76"}, "highest_top": {"distance_from_the_lowest_site_Å": 5.9, "film's_bonds_changed_since_then": {"broken": {"Ti–O": 9}, "made": {"Ti–O": 13}}, "neighbours_Å": "O 2.00, O 2.00, O 2.15", "guest's_Bader_charge_e": 1.98, "cell's_moment_μB": 0, "highest_filled_level": {"over_the_film's_valence_edge_eV": 0.11, "share_on_the_guest": 0.23}, "film's_strain_energy_eV": 4.5, "atoms_within_3.6_Å_of_the_guest_xyz": "O -1.34 1.24 0.81; O 0.65 -0.25 1.88; O -1.04 0.78 -1.71; O 1.31 -0.98 -2.15; O -2.26 -1.22 1.14; O 2.88 -0.55 -0.10; Ti -0.40 -0.76 -2.81; Ti 2.20 -1.23 1.65; Ti -1.70 0.09 2.54; O 1.53 -2.63 0.40; O 1.22 2.38 1.53; Ti -2.76 1.56 -0.80; O -0.65 -2.51 -2.16; Ti -0.42 2.79 1.88"}, "hops": [{"top_eV": 0.53, "neighbours_at_the_top_Å": "O 2.00, O 2.03, O 2.12, O 2.57", "next_site_eV": 0.21, "neighbours_there_Å": "O 1.99, O 2.02, O 2.06", "guest_moves_Å": 1.7, "film's_largest_move_Å": 0.3}, {"top_eV": 3.48, "top_is": "the highest point of a pull or a band, as no saddle converged", "neighbours_at_the_top_Å": "O 1.89, O 2.06, O 2.52, O 2.60", "next_site_eV": 0.58, "neighbours_there_Å": "O 2.00, O 2.03, O 2.10, O 2.63", "guest_moves_Å": 2.0, "film's_largest_move_Å": 1.4, "lesser_sites_passed": 2}, {"top_eV": 1.42, "neighbours_at_the_top_Å": "O 1.98, O 1.99, O 2.54", "next_site_eV": 1.02, "neighbours_there_Å": "O 1.99, O 2.05, O 2.08, O 2.52, O 2.54", "guest_moves_Å": 1.1, "film's_largest_move_Å": 1.2, "lesser_sites_passed": 2}, {"top_eV": 3.65, "neighbours_at_the_top_Å": "O 2.00, O 2.00, O 2.15", "next_site_eV": 0.34, "neighbours_there_Å": "O 1.98, O 2.04, O 2.20, O 2.23, O 2.65", "guest_moves_Å": 4.0, "film's_largest_move_Å": 1.4, "lesser_sites_passed": 2}, {"top_eV": 2.6, "top_is": "the highest point of a pull or a band, as no saddle converged", "neighbours_at_the_top_Å": "O 2.07, O 2.07, O 2.14, O 2.20, O 2.61", "next_site_eV": 2.28, "neighbours_there_Å": "O 2.04, O 2.10, O 2.11, O 2.23, O 2.57", "guest_moves_Å": 2.3, "film's_largest_move_Å": 0.7, "lesser_sites_passed": 1}, {"top_eV": 2.58, "neighbours_at_the_top_Å": "O 2.05, O 2.07, O 2.36, O 2.50, O 2.50, O 2.50", "next_site_eV": 2.19, "neighbours_there_Å": "O 2.04, O 2.06, O 2.14, O 2.22", "guest_moves_Å": 1.1, "film's_largest_move_Å": 0.5}], "film's_bonds_changed_at_the_end": {"broken": {"Ti–O": 13}, "made": {"Ti–O": 13}}, "lasting_change_in_the_film_eV": 0.1}}, "cell 3": {"search": "11 paths that a learned potential proposed, 982 pulls and 31 bands met 523 sites and 114 converged saddles, in 47,973 force calls, of which the last 7,207 gained little or nothing. It had gone on from a lower site that was found after it first ended.", "barrier_eV": {"r²SCAN": 4.11, "r²SCAN+rVV10": 4.13, "PBEsol": 3.79, "HSE06": 3.99, "DD-PBE0": 3.97}, "r²SCAN": {"lowest_site": {"film's_bonds_changed": {"broken": {"Ti–O": 11}, "made": {"Ti–O": 12}}, "neighbours_Å": "O 1.99, O 2.04, O 2.11", "guest's_Bader_charge_e": 2.09, "cell's_moment_μB": 0, "film's_strain_energy_eV": 3.19, "atoms_within_3.6_Å_of_the_guest_xyz": "O 1.23 0.09 1.56; O 0.90 1.57 -0.93; O 1.23 -1.56 -0.69; O -1.90 -0.57 1.89; O -2.12 1.72 0.53; O -1.14 -1.47 -2.09; O 0.76 0.00 -2.97; O -1.63 1.12 -2.35; O -0.05 -2.21 2.18; Ti 0.68 -1.87 -2.54; Ti -0.02 1.89 -2.67; Ti 2.63 1.30 1.97; Ti -2.51 1.11 2.27"}, "highest_top": {"distance_from_the_lowest_site_Å": 3.4, "film's_bonds_changed_since_then": {"broken": {"Ti–O": 10}, "made": {"Ti–O": 8}}, "neighbours_Å": "O 1.97, O 2.15, O 2.18, O 2.27, O 2.50, O 2.64", "guest's_Bader_charge_e": 1.96, "cell's_moment_μB": 0, "highest_filled_level": {"over_the_film's_valence_edge_eV": 0.53, "share_on_the_guest": 0.26}, "film's_strain_energy_eV": 6.04, "atoms_within_3.6_Å_of_the_guest_xyz": "O 0.28 -0.71 -1.82; O -1.26 -1.72 -0.28; O 0.05 2.00 -0.87; O 1.10 -1.82 0.82; O -2.30 0.44 -0.88; O -0.36 1.87 1.83; Ti 0.32 -2.62 -0.76; Ti -1.25 2.55 0.30; Ti -1.71 -1.08 -2.15; O 0.12 -0.18 3.24; Ti 0.75 -1.83 2.65; O 2.54 1.03 1.93; O 2.92 1.63 -0.83; O -2.76 1.69 1.33; Ti -1.61 1.27 2.93"}, "hops": [{"top_eV": 4.11, "neighbours_at_the_top_Å": "O 1.97, O 2.15, O 2.18, O 2.27, O 2.50, O 2.64", "next_site_eV": 1.57, "neighbours_there_Å": "O 2.01, O 2.04, O 2.07, O 2.37, O 2.46", "guest_moves_Å": 4.3, "film's_largest_move_Å": 2.3, "lesser_sites_passed": 9}, {"top_eV": 3.85, "neighbours_at_the_top_Å": "O 2.09, O 2.09, O 2.12, O 2.31, O 2.48", "next_site_eV": 2.39, "neighbours_there_Å": "O 2.05, O 2.08, O 2.16, O 2.40, O 2.42", "guest_moves_Å": 4.0, "film's_largest_move_Å": 2.1, "lesser_sites_passed": 5}, {"top_eV": 3.2, "neighbours_at_the_top_Å": "O 2.01, O 2.11, O 2.13, O 2.39, O 2.46", "next_site_eV": 2.37, "neighbours_there_Å": "O 2.09, O 2.10, O 2.13, O 2.21, O 2.35, O 2.41", "guest_moves_Å": 0.9, "film's_largest_move_Å": 1.3}, {"top_eV": 3.19, "neighbours_at_the_top_Å": "O 1.95, O 1.95, O 2.35, O 2.42, Ti 2.80", "next_site_eV": 1.44, "neighbours_there_Å": "O 2.03, O 2.08, O 2.11, O 2.24, O 2.26, Ti 3.46", "guest_moves_Å": 4.1, "film's_largest_move_Å": 1.2, "lesser_sites_passed": 5}, {"top_eV": 2.68, "top_is": "the highest point of a pull or a band, as no saddle converged", "neighbours_at_the_top_Å": "O 1.99, O 2.00, O 2.38, O 2.43, O 2.60", "next_site_eV": 1.45, "neighbours_there_Å": "O 1.98, O 2.04, O 2.08, O 2.22, Ti 3.18", "guest_moves_Å": 0.4, "film's_largest_move_Å": 0.5}, {"top_eV": 2.94, "neighbours_at_the_top_Å": "O 1.89, O 2.04, O 2.55, O 2.58", "next_site_eV": 2.05, "neighbours_there_Å": "O 2.03, O 2.09, O 2.12, O 2.57, O 2.58", "guest_moves_Å": 5.2, "film's_largest_move_Å": 1.1, "lesser_sites_passed": 6}], "film's_bonds_changed_at_the_end": {"broken": {"Ti–O": 10}, "made": {"Ti–O": 10}}, "lasting_change_in_the_film_eV": -0.14}}}, "doubts": ["Some of these results are doubtful; see the notes after them."], "notes_on_the_results": {"doubts": ["In cell 1 the guest leaves the film damaged, so a lower way probably exists, which may be a collective one."]}, "run_times": ["further relaxations at one charge, in r²SCAN at the searches' cutoff, in our DFT code, 3 runs (109 atoms): 57 to 66 s each on one H100.", "a stretch of the search for hops, in r²SCAN at the searches' cutoff, in our DFT code, 11 runs (109 atoms): 322 to 1,407 s each on one H100.", "searches for saddles and their ends with a learned potential, and not DFT, 8 runs (109 atoms): 212 to 604 s each on one shared H100.", "saddles from proposed paths, in r²SCAN at the searches' cutoff, in our DFT code, 4 runs (109 atoms): 63 to 150 s each on one H100.", "bands that could complete a lower chain, in r²SCAN at the searches' cutoff, in our DFT code, 4 runs (109 atoms): 37 to 73 s each on one H100.", "single points in r²SCAN, with the search for lower states, in our DFT code, 13 runs (108 to 109 atoms): 190 to 1,012 s each on 8 vCPUs (AMD EPYC 9755).", "single points in r²SCAN, then r²SCAN+rVV10, then PBEsol, with the search for lower states, in our DFT code, 7 runs (109 atoms): 158 to 274 s each on 8 vCPUs (AMD EPYC 9755).", "single points in HSE06, then DD-PBE0, with the search for lower states, in our DFT code (109 atoms): 523 s on 16 vCPUs (Intel Xeon Platinum 8259CL).", "single points in HSE06, then DD-PBE0, with the search for lower states, in our DFT code, 6 runs (109 atoms): 15 to 16 s each on one H100.", "relaxations of the film with the guest taken out, in r²SCAN at the searches' cutoff, in our DFT code, 4 runs (108 atoms): 121 to 532 s each on 4 vCPUs (AMD EPYC 9755)."]}